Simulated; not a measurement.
{"formula": "Cu2ZrIn", "space_group": "Fm-3m", "property": "shifts of the vibrations at Γ with pressure", "method": {"name": "harmonic modes at Γ, from force constants by perturbation theory in r²SCAN, in cells with 2% less and more volume, with the shape and atoms relaxed", "program": "The DFT code, with our own scripts for the modes and their slopes", "known_error": "In our only test on a metal, Sb, the slope was nearly twice the measured one, while in 14 insulators without moments, half of 62 measured slopes, all under 10 cm⁻¹ per GPa, were met within 0.4."}, "notes": ["A Grüneisen parameter is −d ln ν/d ln V, and a slope is that times the frequency over the bulk modulus, both at zero pressure and 0 K.", "In our tests, two codes' Grüneisen parameters differed by up to 0.15 for lines above 170 cm⁻¹, and mostly by up to 0.4 for those from 90 to 150, and none under 90 was compared. For a line near 90 cm⁻¹ that pressure softens fast, they were −5.9 and −4.4.", "In our tests on 20 non-magnetic metals in r²SCAN, 1.5 times the k-points along each axis changed the highest line's Grüneisen parameter by 3% or less in 18, and by 10 and 14% in the other two.", "The k-points can move a metal's low modes far: in our tests a denser mesh raised one by half in one metal, and made a large imaginary one real in another."], "caution": "Some of these results are doubtful; see the notes after them.", "structure": {"cell": {"a": 6.386}, "sites": [["Cu", "8c", 0.25, 0.25, 0.25], ["Zr", "4a", 0, 0, 0], ["In", "4b", 0.5, 0.5, 0.5]], "relaxed_in": "r²SCAN", "starting_structure": "a measured one from the Crystallography Open Database"}, "values": {"highest_mode_slope_cm-1_per_GPa": 3.0, "highest_mode_gruneisen_parameter": 2.04, "least_gruneisen_parameter_of_modes_from_50_cm-1": 2.0, "modes": [{"frequency_cm-1": 132, "symmetry": "T2g", "allowed_in": "Raman", "gruneisen_parameter": 2.3, "slope_cm-1_per_GPa": 2.4, "kinetic_energy_and_motion": "Cu 100%"}, {"frequency_cm-1": 162, "symmetry": "T1u", "allowed_in": "infrared", "gruneisen_parameter": 2.0, "slope_cm-1_per_GPa": 2.5, "kinetic_energy_and_motion": "In 64%, Cu 28%"}, {"frequency_cm-1": 192, "symmetry": "T1u", "allowed_in": "infrared", "gruneisen_parameter": 2.04, "slope_cm-1_per_GPa": 3.0, "kinetic_energy_and_motion": "Zr 65%, Cu 34%"}], "bulk_modulus_GPa": 130}, "ground_state": {"method": "r²SCAN", "program": "dft", "energy_above_hull_meV_per_atom": 0, "magnetic_order": "none"}, "notes_on_the_results": {"notes": ["If it's really a metal, free electrons largely hide the infrared lines.", "A separate calculation of its harmonic spectrum, by frozen waves, found no imaginary mode at its own wavevectors."]}, "run_times": {"this_property": ["r²SCAN relaxation in a fixed cell, 3 runs (4 atoms, 15×15×15 k-mesh, 1 step): 10 s each on 4 vCPUs (AMD EPYC), summing to 30 s.", "r²SCAN DFPT Γ-point phonons with their ground state, 3 runs (4 atoms, 15×15×15 k-mesh): 2.4 to 2.8 min each on 16 vCPUs (AMD EPYC), summing to 7.7 min.", "Together these used 2.1 vCPU-hours."]}}